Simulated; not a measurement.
{"formula": "CsFeCr2O8", "space_group": "C2/m", "property": "magnetic ordering temperature, exchange couplings and magnons", "method": {"name": "r²SCAN+U (U = 2.5 eV on Fe and 1 eV on Cr) fit to collinear orders' energies, with a classical Monte Carlo", "program": "The DFT code and UppASD 6.0.2", "known_error": "On oxides and fluorides with a U it was mostly too low, and came within a quarter of the measured ordering temperature for 7 of 9 in our first test but only 1 of 11 in a second, where it gave 0.1 to 2 times the measured one, and it was far too high for a ferromagnetic iodide."}, "notes": ["The couplings are from the energies of collinear orders, with the relaxed crystal held. 10 runs were made, in cells of up to 24 atoms. The k-meshes have 24 to 36 points.", "The Curie–Weiss temperature is much rougher than an ordering temperature, and can have the wrong sign where couplings compete.", "A coupling's neighbours are the number of such pairs that an atom of its first site has, on average.", "With the same couplings, quantum spins S would have mean-field and Curie–Weiss temperatures (S + 1)/S times as large as these classical ones.", "With a U the couplings and magnons may still be too strong. Classical spins order too low, which can hide that in the temperature.", "The remaining notes are on the crystal's structure and ground state.", "In our tests on oxides, the gap in r²SCAN with a U missed measured ones by 0.5 eV on average, and was about as often too wide as too narrow.", "r²SCAN+U can choose the wrong magnetic order, or give one to a crystal that really has none."], "caution": "Some of these results are doubtful; see the notes after them.", "structure": {"cell": {"a": 8.799, "b": 5.508, "c": 8.467, "beta": 95.96}, "sites": [["Cs", "2a", 0, 0, 0], ["Fe", "2c", 0, 0, 0.5], ["Cr", "4i", 0.3753, 0, 0.6884], ["O", "4i", 0.2251, 0, 0.557], ["O", "4i", 0.3268, 0, 0.8655], ["O", "8j", 0.0209, 0.2527, 0.335]], "relaxed_in": "r²SCAN+U (U = 2.5 eV on Fe and 1 eV on Cr)", "starting_structure": "a guess, made by putting other elements into another crystal's structure, and relaxing or resizing it with learned potentials"}, "values": {"neel_temperature_K": 8.0, "mean_field_temperature_K": 21, "curie_weiss_temperature_K": -25, "model_keeps_the_order": true, "magnon_bandwidth_meV": 2.3, "fastest_magnon_speed_km_per_s": 1.6, "mean_spins_with_what_they_induce_μB": {"Fe": 5.0}, "chief_couplings": [{"pair": "Fe–Fe", "distance_Å": 5.19, "neighbours": 4, "spins": "opposed", "J_meV": -1.47}, {"pair": "Fe–Fe", "distance_Å": 5.51, "neighbours": 2, "spins": "parallel", "J_meV": -0.24}]}, "ground_state": {"method": "r²SCAN+U", "program": "dft", "energy_above_hull_meV_per_atom": 0, "magnetic_order": "antiferromagnetic"}, "notes_on_the_results": {"notes": ["They are fitted to E = −Σ J e·e over pairs of unit vectors, so a positive J favours parallel spins. There are 3 couplings, out to 8.5 Å, which take in those of longer bonds. Of the couplings, 1 is too small to tell from none, and taken as none. The fit misses the energies by 0.02 meV per spin, where those energies span 5.9 meV per spin.", "All of one atom's couplings add up to: Fe +5.40 meV. In such a sum each counts as positive where it favours this order. In the model, parallel spins lie 5.9 meV per spin above this order, with the structure held.", "In the model this order is stable against every small turn, so no spiral, canting or other order lies lower.", "In one direction its order has next to no stiffness, since its layers or chains are hardly coupled or since couplings cancel, and a lone layer or chain of such spins never quite orders. So the Monte Carlo's figure is only an estimate: the temperature at which the order spreads across the finite sample that was simulated, or across one of its layers. Whether and where the real crystal orders would depend on its anisotropy and on quantum fluctuations, which are left out.", "The magnons are from linear spin-wave theory without anisotropy. The long waves' speed in the slowest direction couldn't be settled."]}, "run_times": {"this_property": ["r²SCAN+U single point, 6 runs (24 atoms, 24 k-points, spin-polarised): 24 to 47 s each on 4 vCPUs (Intel Xeon), summing to 3.4 min.", "r²SCAN+U single point, 4 runs (24 atoms, spin-polarised): from 10 s (30 k-points) to 22 s (36 k-points) on 16 vCPUs (Intel Xeon), summing to 61 s.", "UppASD, classical Heisenberg Monte Carlo temperature scan with the model's ground state and spin waves (2 spins and 6 couplings per cell, supercells of some thousands of spins): 30 s on 16 vCPUs (AMD EPYC).", "Together these used 38 vCPU-minutes."]}}